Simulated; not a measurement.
{"formula": "NaHg2InBr4", "space_group": "P1", "property": "band gap", "method": {"name": "HSE06, without phonons or spin–orbit coupling, but for the values that name the coupling", "program": "dft", "known_error": "In our tests on 150 semiconductors to which it gave 1 to 4 eV, HSE06 missed the measured gap by 0.3 eV on average, and was up to about 1 eV too narrow in ionic ones."}, "notes": ["The change that spin–orbit coupling makes to the gap is from HSE06 made self-consistent with it."], "caution": "The crystal's structure or ground state is in some doubt; see the notes after the results.", "structure": {"cell": {"a": 6.691, "b": 6.82, "c": 6.938, "alpha": 70.87, "beta": 61.37, "gamma": 80.52}, "sites": [["Na", "1a", 0, 0, 0], ["Hg", "1a", -0.0303, 0.2468, 0.3251], ["Hg", "1a", 0.3628, 0.2435, 0.5182], ["In", "1a", 0.6606, 0.6108, 0.8009], ["Br", "1a", 0.0296, 0.7042, 0.759], ["Br", "1a", 0.3262, 0.7287, 0.1183], ["Br", "1a", 0.6494, 0.7375, 0.4227], ["Br", "1a", 0.6235, 0.2191, 0.9269]], "relaxed_in": "r²SCAN+rVV10", "starting_structure": "a calculated one from the Alexandria database"}, "values": {"band_gap_eV": 2.84, "gap_type": "direct", "valence_top_at": "Γ", "conduction_bottom_at": "Γ", "least_direct_gap_eV": 2.84, "band_gap_with_spin_orbit_eV": 2.85, "least_direct_gap_with_spin_orbit_eV": 2.85}, "ground_state": {"method": "r²SCAN+rVV10", "program": "dft", "energy_above_hull_meV_per_atom": 125, "band_gap_eV": 2.52, "band_gap_with_spin_orbit_eV": 2.53, "magnetic_order": "none"}, "notes_on_the_results": {"notes": ["The remaining notes are on the crystal's structure and ground state.", "The crystal's relaxation moved far from the starting structure."]}, "run_times": {"this_property": ["HSE06 single point with band energies (8 atoms, 48 k-points, bands at 2 k-points): 36 s on 16 vCPUs (Intel Xeon).", "HSE06 single point (8 atoms, 3×3×3 k-mesh): 18 s on 16 vCPUs (Intel Xeon).", "HSE06+SOC single point (8 atoms, 3×3×3 k-mesh): 94 s on 16 vCPUs (Intel Xeon).", "Together these used 39 vCPU-minutes."]}}